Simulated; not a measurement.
{"step": "N2H4* + F* → NH2NH* + HF*", "covered_by": "F*, 12 in the cell, or 11.8 a nm²", "face": "Ru(0001)", "about": "Part of a network of reactions for the thermal atomic layer deposition of Ru on itself. The slab was cut from the crystal at rev-vdW-DF2's lattice (a = 2.711, c = 4.276 Å), and is 6.4 Å thick, with its lowest 50% of atoms held. In rev-vdW-DF2's tests of this slab with Cl, CO and an adatom, a finer k-mesh than the energies' moved an energy of adsorption by up to 0.01 eV (0.5%), a wider cell (where the site was the same) by 0.01 eV (0.6%), and more held layers by 0.07 eV (3.3%), where the percentages are of those energies' mean size.", "method": "Plane-wave PAW DFT in our DFT code. rev-vdW-DF2 made the structures and vibrations, from starts that learned potentials proposed, and r²SCAN+rVV10, optB88-vdW and RPBE are single points on those structures. optB88-vdW is close kin to rev-vdW-DF2, so their agreement shows little. RPBE has no dispersion, so it binds large fragments too weakly, to the slab and to each other. A star marks what is adsorbed. Energies are electronic, with no zero-point energy unless they say so. PET-MAD ran with D3 dispersion. The slab is Ru64, with its lowest 32 atoms held, in a cell of 1.02 nm² by 22.5 Å, with a dipole correction. Its k-mesh is 2×2 shifted for structures and 3×3 shifted for energies, which are extrapolated from a Gaussian smearing of 0.2 eV. Each energy had a search for lower electronic states. rev-vdW-DF2's also tested for a magnet, and the other methods have spin only where it found one. In a bond or a structure the slab's atoms are marked (s) and the layer's (l), and z is from the slab's highest atom under the layer alone. Atoms count as bonded within 1.22 times the sum of their covalent radii plus 0.1 Å, and hollows of different stacking aren't told apart. Wavenumbers are with the slab held still, so by the reduced mass the stretch of a bond to one of its atoms is too low, by up to about half where that atom is much the lighter. The layer is held still too, so the stretch of a heavy atom's bond to one of its light atoms can be several times too low. The layer's copies are spectators, and whatever the equation names is added to them. Every structure has that same count, which stay whole on the slab but are arranged anew, and its energy is taken against the layer alone, as its own search arranged it, which needn't be the lowest way. What is added can squeeze the spectators into the rest of a small cell, which can cost more than on a wide face at this coverage. Only a metal atom that is added, bare or in a complex, may bond to spectators, and not if one of its ligands is their like. Any other bond to one counts as another species, and so as another step. Whether such a layer would form, or last at a process's temperature, isn't tested here. Each reactant and product is at its lowest found, in a cell of its own with the whole layer.", "the_layer_alone_in_rev-vdW-DF2": {"copies_by_their_bonds": {"F to 3 Ru": 8, "F to 1 Ru": 4}}, "search": "The learned potential PET-MAD began 18 scans and 40 guesses with the bonds half made, tried tops in 64 further arrangements of the spectators, and refined the lowest. DFT tried 3 of its lowest paths, and a lower one may exist. Moves between sites, of the spectators too, are taken to be faster than the step.", "known_errors": ["Against 15 barriers of small molecules on Ru, Rh, Ir and NiAl, derived from measurements (three are those of functionals that match molecular beams, one of them RPBE), the mean absolute error was 0.41 eV (46% of the mean size) in rev-vdW-DF2, 0.50 (55%) in r²SCAN+rVV10, 0.35 (39%) in optB88-vdW and 0.16 (18%) in RPBE. On average rev-vdW-DF2 put the 7 from the gas 0.56 eV (77%) too low, the 5 splittings on the surface 0.29 eV (31%) too low and the 3 recombinations 0.28 eV (22%) too high. In rev-vdW-DF2, 29 differences between them of over 0.2 eV (0.87 on average) were 58% off, and 86% had the right sign. So rev-vdW-DF2 missed our pass mark (0.2 eV and 25%, with differences under 50% off and 85% right in sign). RPBE met it. Trends between faces are barely tested. No measured case had a halogen, a precursor or a large ligand, or was on Mo or a silicide.", "That check is of clean faces. Among spectators only two values were checked, water's binding among O on Ru and CO's barrier to burning among O on Rh (with 0.44 of a layer, against the measured 0.5), and the mean absolute error was 0.18 eV (20% of the mean size) in rev-vdW-DF2, 0.33 (37%) in r²SCAN+rVV10, 0.18 (21%) in optB88-vdW and 0.27 (30%) in RPBE. These are too few for a pass.", "A lower arrangement may exist. A fragment that is no step's reactant has seldom had such a start.", "Of 161 random states and tops on covered faces, a search twice as long from another seed found one lower by over 0.1 eV for 29 (18%), by 1.12 eV at most, and only a higher one for 25. It found one for 1 of the 2 that had none.", "In 14 random cases with no spin in the narrower cells, VASP's r²SCAN+rVV10 gave the saddles' heights over their two ends within 0.008 eV of this program's on average (1.0% of their mean size), and 0.04 eV at worst."], "outcome": "The top is a saddle that was converged on DFT's forces, with a negative curvature along its mode. DFT relaxations from its two sides gave the structures before and after it. Those could stop at 0.05 eV/Å, so either may be a shelf and no true minimum.", "top_above_the_reactants_eV": {"covered": {"rev-vdW-DF2": 1.07, "r²SCAN+rVV10": 0.96, "optB88-vdW": 1.08, "RPBE": 1.22, "range": "0.26 eV, 24% of their mean size (0.12 eV without RPBE)"}, "clean": {"rev-vdW-DF2": 0.41, "r²SCAN+rVV10": 0.55, "optB88-vdW": 0.41, "RPBE": 0.19}}, "top_above_the_products_eV": {"covered": {"rev-vdW-DF2": 1.14, "r²SCAN+rVV10": 1.26, "optB88-vdW": 1.1, "RPBE": 1.14, "range": "0.16 eV, 14% of their mean size (0.16 eV without RPBE)"}, "clean": {"rev-vdW-DF2": 0.35, "r²SCAN+rVV10": 0.42, "optB88-vdW": 0.31, "RPBE": 0.24}}, "reaction_energy_eV": {"covered": {"rev-vdW-DF2": -0.07, "r²SCAN+rVV10": -0.3, "optB88-vdW": -0.01, "RPBE": 0.08, "range": "0.38 eV, 330% of their mean size (0.29 eV without RPBE)", "signs": "differ, but only by RPBE's"}, "clean": {"rev-vdW-DF2": 0.05, "r²SCAN+rVV10": 0.14, "optB88-vdW": 0.1, "RPBE": -0.04}}, "rise_of_the_top_from_the_clean_face_eV": {"rev-vdW-DF2": 0.23, "r²SCAN+rVV10": 0.22, "optB88-vdW": 0.27, "RPBE": 0.97, "range": "0.75 eV, 178% of their mean size (0.05 eV without RPBE)", "signs": "agree"}, "rates": {"about": "By transition-state theory, at kT/h over the highest in free energy of the top and the two sides, with no tunnelling, diffusion or count of equivalent paths. Where two fragments meet, a constant is per site, and is to be multiplied by both coverages. The adsorbate's atoms vibrate harmonically on a rigid slab, with imaginary modes and those under 50 cm⁻¹ raised to that, which understates the entropy of what is loosely bound. They leave out the layer's own vibrations and the entropy of its arrangements.", "°C": [200, 300, 400], "forward": {"rev-vdW-DF2_zero_point_change_to_the_top_eV": -0.1, "rev-vdW-DF2_prefactor_over_the_top_at_300_°C_per_s": "6.2e+12", "log10_rate_constant_per_s": {"rev-vdW-DF2": [2.4, 4.3, 5.6], "r²SCAN+rVV10": [3.7, 5.3, 6.5], "optB88-vdW": [2.3, 4.2, 5.5], "RPBE": [0.8, 3.0, 4.5], "range": [2.9, 2.3, 2.0], "range_without_RPBE": [1.4, 1.1, 1.0]}}, "backward": {"rev-vdW-DF2_zero_point_change_to_the_top_eV": 0.0, "rev-vdW-DF2_prefactor_over_the_top_at_300_°C_per_s": "1.4e+13", "log10_rate_constant_per_s": {"rev-vdW-DF2": [0.9, 3.1, 4.6], "r²SCAN+rVV10": [-0.4, 2.1, 3.8], "optB88-vdW": [1.4, 3.5, 5.0], "RPBE": [0.9, 3.1, 4.7], "range": [1.8, 1.4, 1.2], "range_without_RPBE": [1.8, 1.4, 1.2]}}}, "in_rev-vdW-DF2": {"apart": {"N2H4*": "N to 1 Ru (×2)", "F*": "F to 3 Ru", "HF*": "F to 1 Ru", "NH2NH*": "N to 2 Ru; N to 1 Ru"}, "along_the_path": {"before": {"eV_against_the_top_on_the_structures_mesh": -0.9, "parting_N4–H5_Å": 1.04, "forming_H5–F7_Å": 1.98, "bonded": "N to 1 Ru (×2); F to 1 Ru"}, "top": {"eV_against_the_top_on_the_structures_mesh": 0.0, "parting_N4–H5_Å": 2.04, "forming_H5–F7_Å": 0.98, "bonded": "N to 1 Ru (×2); F to 1 Ru"}, "after": {"eV_against_the_top_on_the_structures_mesh": -0.14, "parting_N4–H5_Å": 2.57, "forming_H5–F7_Å": 1.03, "bonded": "N to 1 Ru (×2); F to 1 Ru"}}, "at_the_top": {"bonds_to_the_slab_Å": {"N1–Ru(s)": [2.15], "N4–Ru(s)": [2.01], "F7–Ru(s)": [2.19]}, "own_bonds_Å": {"N1–H2": 1.04, "N1–H3": 1.03, "N1–N4": 1.43, "N4–H6": 1.03, "H5–F7": 0.98}, "bader_charge_e": 0.12, "bader_charges_e": {"N1": -0.69, "H2": 0.47, "H3": 0.47, "N4": -0.61, "H5": 0.72, "H6": 0.44, "F7": -0.67}, "work_function_eV": {"the_layer_alone": 7.5, "with_it": 6.99}, "wavenumbers_cm-1": "574i 198 232 250 268 295 342 425 505 705 749 922 952 1107 1142 1329 1503 3109 3192 3260 3294", "to_the_nearest_spectators_Å": ["H5–F(l) 1.77", "H2–F(l) 2.00", "H3–F(l) 2.02"], "structure_Å": "N1 0.00 0.00 1.99; H2 0.37 0.88 2.39; H3 0.35 -0.85 2.46; N4 -1.43 0.02 1.91; H5 -2.27 1.84 2.29; H6 -1.82 -0.78 2.42; F7 -3.19 2.13 2.13; Ru(s) 0.63 -0.03 -0.07; Ru(s) -1.97 -0.02 -0.03; Ru(s) -3.37 2.27 -0.05; F(l) -0.72 2.59 1.89; F(l) 1.99 1.94 1.88; F(l) -0.72 -2.45 1.86"}}, "notes": ["HF* is bound differently on the clean face (no bond to the slab), so the two faces' values are of unlike states."], "notes_on_the_results": {"doubts": ["In rev-vdW-DF2 1 of 6 starts of HF* didn't stay as they were. The lowest of those bonded to a spectator, or changed or pushed off one, 0.31 eV above the given state."]}, "run_times": ["a search for a fragment's layers with the learned potential PET-MAD (88 atoms): 1,569 s on 16 vCPUs (AMD EPYC).", "anneals by molecular dynamics, and relaxations with a learned potential, and not DFT (76 atoms): 120 s on one shared H100.", "relaxations with a learned potential, and not DFT (76 atoms): 2 s on one shared H100.", "rev-vdW-DF2 relaxation of a slab in our DFT code, 4 runs (76 atoms): 44 to 110 s each on 16 vCPUs (AMD EPYC).", "rev-vdW-DF2 single point on a slab in our DFT code, with a search for lower electronic states, 3 runs (76 to 83 atoms): 32 to 546 s each on 16 vCPUs (AMD EPYC, Intel Xeon).", "a search for a fragment's poses with the learned potential PET-MAD (70 atoms): 143 s on 16 vCPUs (AMD EPYC).", "a search for a step's saddles with the learned potential PET-MAD, 2 runs (71 to 83 atoms): 1,399 to 1,609 s each on 16 vCPUs (AMD EPYC).", "a search for a fragment's poses among spectators with the learned potential PET-MAD (82 atoms): 306 s on 16 vCPUs (AMD EPYC).", "rev-vdW-DF2 search for a saddle and its ends in our DFT code, with the learned potential PET-MAD choosing the steps (83 atoms): 498 s on 16 vCPUs (Intel Xeon).", "r²SCAN+rVV10 single point on a slab in our DFT code, with a search for lower electronic states, 2 runs (76 to 83 atoms): 122 to 286 s each on 16 vCPUs (AMD EPYC, Intel Xeon).", "optB88-vdW single point on a slab in our DFT code, with a search for lower electronic states, 2 runs (76 to 83 atoms): 39 to 137 s each on 16 vCPUs (AMD EPYC, Intel Xeon).", "RPBE single point on a slab in our DFT code, with a search for lower electronic states, 2 runs (76 to 83 atoms): 35 to 100 s each on 16 vCPUs (AMD EPYC, Intel Xeon).", "rev-vdW-DF2 force constants of an adsorbate by finite differences in our DFT code, 2 runs (83 atoms): 351 to 1,944 s each on 16 vCPUs (Intel Xeon)."]}